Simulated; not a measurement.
{"formula": "C7H5ONS", "space_group": "P2_1", "property": "electric field gradients and quadrupole couplings", "method": {"name": "r²SCAN+rVV10", "program": "dft", "known_error": "In our tests on 74 crystals, 83 quadrupole couplings of various elements lay typically 10% from the measured ones, and within 25% four times in five, though small ones can be far off."}, "notes": ["The gradients are for atoms at rest. Vzz is the tensor's principal value of largest size. A coupling is the size of eQVzz/h, for the isotope's tabulated quadrupole moment Q (Stone, IAEA, INDC(NDS)-0833, 2021). A site's number counts its element's sites in the structure's order.", "Our tests had no ²H, and no ¹⁴N in a molecule. Where water or a CH₃, NH₃ or NH₄ group turns, a measured coupling is an average, and can be far smaller.", "The remaining notes are on the crystal's structure and ground state.", "In a crystal of molecules, the gap in r²SCAN+rVV10 was typically 35 to 45% narrower than by G₀W₀ in our tests."], "caution": "Some of these results are doubtful; see the notes after them.", "structure": {"cell": {"a": 4.307, "b": 8.89, "c": 8.272, "beta": 92.06}, "sites": [["C", "2a", 0.0525, 0, 0.1856], ["C", "2a", 0.0716, 0.7346, 0.6832], ["C", "2a", 0.0767, 0.1555, 0.198], ["C", "2a", 0.1173, 0.4136, 0.7114], ["C", "2a", 0.2431, 0.6492, 0.5769], ["C", "2a", 0.2666, 0.493, 0.5909], ["C", "2a", 0.356, 0.0771, 0.991], ["H", "2a", 0.0575, 0.8558, 0.6742], ["H", "2a", 0.1345, 0.2926, 0.7234], ["H", "2a", 0.3626, 0.7047, 0.4806], ["H", "2a", 0.3488, 0.3048, 0.0597], ["H", "2a", 0.4048, 0.4324, 0.5056], ["O", "2a", 0.2243, 0.9529, 0.0577], ["N", "2a", 0.2674, 0.1984, 0.075], ["S", "2a", 0.4178, 0.5648, 0.1657]], "relaxed_in": "r²SCAN+rVV10", "starting_structure": "a measured one from the Crystallography Open Database"}, "values": {"sites": {"C1": {"Vzz_1e21_V_per_m2": -3.5, "asymmetry": 0.88}, "C2": {"Vzz_1e21_V_per_m2": 2.27, "asymmetry": 0.41}, "C3": {"Vzz_1e21_V_per_m2": -2.71, "asymmetry": 0.22}, "C4": {"Vzz_1e21_V_per_m2": 2.36, "asymmetry": 0.33}, "C5": {"Vzz_1e21_V_per_m2": 2.76, "asymmetry": 0.05}, "C6": {"Vzz_1e21_V_per_m2": 2.61, "asymmetry": 0.12}, "C7": {"Vzz_1e21_V_per_m2": -2.61, "asymmetry": 0.13}, "H1": {"Vzz_1e21_V_per_m2": 2.89, "asymmetry": 0.07, "isotope": "2H", "quadrupole_coupling_size_MHz": 0.199, "highest_NQR_line_MHz": 0.153}, "H2": {"Vzz_1e21_V_per_m2": 2.84, "asymmetry": 0.06, "isotope": "2H", "quadrupole_coupling_size_MHz": 0.197, "highest_NQR_line_MHz": 0.151}, "H3": {"Vzz_1e21_V_per_m2": 2.88, "asymmetry": 0.07, "isotope": "2H", "quadrupole_coupling_size_MHz": 0.199, "highest_NQR_line_MHz": 0.153}, "H4": {"Vzz_1e21_V_per_m2": 3.26, "asymmetry": 0.13, "isotope": "2H", "quadrupole_coupling_size_MHz": 0.226, "highest_NQR_line_MHz": 0.177}, "H5": {"Vzz_1e21_V_per_m2": 2.89, "asymmetry": 0.07, "isotope": "2H", "quadrupole_coupling_size_MHz": 0.2, "highest_NQR_line_MHz": 0.153}, "O": {"Vzz_1e21_V_per_m2": 14.8, "asymmetry": 0.36, "isotope": "17O", "quadrupole_coupling_size_MHz": 9.19, "highest_NQR_line_MHz": 2.69}, "N": {"Vzz_1e21_V_per_m2": -6.17, "asymmetry": 0.34, "Vzz_axis": "at 88° to the line to its nearest atom, an H", "isotope": "14N", "quadrupole_coupling_size_MHz": 3.05, "highest_NQR_line_MHz": 2.55}, "S": {"Vzz_1e21_V_per_m2": 20.5, "asymmetry": 0.7, "isotope": "33S", "quadrupole_coupling_size_MHz": 34.4, "highest_NQR_line_MHz": 18.5}}}, "ground_state": {"method": "r²SCAN+rVV10", "program": "dft", "energy_above_hull_meV_per_atom": 226, "magnetic_order": "none"}, "notes_on_the_results": {"notes": ["By Löwdin's projections, N's p orbital along the axis of Vzz holds 1.52 electrons, and the two across it 1.24 each on average. These counts move charge from anions to cations, so they compare only between sites with like neighbours, and to about 0.03 electron. In our tests such counts followed large changes of a gradient, but not always those of about 10%.", "Where the asymmetry is near 1, Vzz's sign and axis say little."]}, "run_times": {"this_property": ["r²SCAN+rVV10 single point with electric field gradients (30 atoms, 126 k-points): 14 s on 16 vCPUs (Intel Xeon).", "r²SCAN+rVV10 single point (30 atoms, 126 k-points): 19 s on 16 vCPUs (AMD EPYC).", "Together these used 8.8 vCPU-minutes."]}}